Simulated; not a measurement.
{"formula": "Y3NiIn3Sn2", "space_group": "P-62m", "property": "orbital make-up of the electronic states", "method": {"name": "r²SCAN, with Löwdin's projections of the states", "program": "our DFT code", "known_error": "In our tests on 61 crystals, our DFT code and VASP agreed within 0.05 eV on a centre and 1 point on a share nine times in ten, but another choice of orbitals often changes a share by 10 to 60% of itself, and typically moves a centre by 0.1 eV, or by 0.3 for an early metal's d and 0.7 for a metal's p."}, "notes": ["Our DFT code projects the states on free atoms' orbitals, made orthogonal by Löwdin's method, and our own script averages over energy, so counts and shares are approximate.", "A shell's centre is the mean energy of the middle 80% of its filled states, over all its element's atoms, and its marks are the means around their 10% and 90% points. Its count includes its share of the bonds, so a formally empty shell has one too.", "Energies are from the Fermi level, and states are counted down to −12 eV, or −17 for Y 4d, In 5s, In 5p, Sn 5s and Sn 5p. A shell may have gaps between its marks, so its centre is a mean and needn't be a level. Weight in a distant band can pull a mark far out, and the centre too.", "Densities of states are of both spins, and are converged to about 5%, except beside narrow peaks and in dips. Those at the Fermi level are averaged over about 0.1 eV, so beside a steep edge they take in its tail.", "The rest of the states lies in shells that aren't named, such as most elements' outer s, or in no orbital, as between the atoms. Most metals' empty p shells aren't projected on, so their neighbours' counts and shares take in part of that weight.", "The d shell of Y is wide enough to take in part of the neighbours' states, so its weight in the filled states and at the Fermi level can be too high.", "These states are calculated without spin–orbit coupling, which would split In 5p and Sn 5p."], "caution": "The crystal's structure or ground state is in some doubt; see the notes after the results.", "values": {"filled_shells": {"Y 4d": {"electrons_per_atom": 2.1, "centre_eV": -2.32, "lower_mark_eV": -6.6, "upper_mark_eV": -0.4}, "Ni 3d": {"electrons_per_atom": 8.9, "centre_eV": -1.97, "lower_mark_eV": -2.7, "upper_mark_eV": -1.2}, "In 5s": {"electrons_per_atom": 1.1, "centre_eV": -6.17, "lower_mark_eV": -9.1, "upper_mark_eV": -2.0}, "In 5p": {"electrons_per_atom": 2.2, "centre_eV": -3.36, "lower_mark_eV": -7.8, "upper_mark_eV": -1.0}, "Sn 5s": {"electrons_per_atom": 1.3, "centre_eV": -7.98, "lower_mark_eV": -9.4, "upper_mark_eV": -4.1}, "Sn 5p": {"electrons_per_atom": 3.0, "centre_eV": -2.79, "lower_mark_eV": -5.9, "upper_mark_eV": -1.1}}, "states_at_the_fermi_level_per_eV_per_atom": 0.46, "mean_states_per_eV_per_atom_in_ranges_from_the_fermi_level": {"−1.5 to 0 eV": 0.51, "−0.3 to 0 eV": 0.48, "0 to 0.3 eV": 0.53, "0 to 1.5 eV": 0.52}, "shares_at_the_fermi_level_percent": {"Y 4d": 47, "Ni 3d": 18, "In 5p": 14, "Sn 5p": 10, "In 5s": 5, "Sn 5s": 1, "the rest": 4}, "states_at_the_fermi_level_per_eV_per_atom_of_its_element": {"Y 4d": 0.64, "Ni 3d": 0.75, "In 5s": 0.067, "In 5p": 0.19, "Sn 5s": 0.025, "Sn 5p": 0.21}}, "structure": {"cell": {"a": 7.567, "c": 4.323}, "sites": [["Y", "3f", 0.3842, 0, 0], ["Ni", "1a", 0, 0, 0], ["In", "3g", 0.7694, 0, 0.5], ["Sn", "2d", "1/3", "2/3", 0.5]], "relaxed_in": "r²SCAN", "starting_structure": "a calculated one from the Alexandria database"}, "ground_state": {"method": "r²SCAN", "program": "our DFT code", "energy_above_hull_meV_per_atom": 20, "magnetic_order": "antiferromagnetic"}, "notes_on_the_results": {"notes": ["Within 1.5 eV of the Fermi level the density of states, per eV and atom and averaged over about 0.1 eV, is highest (1.05) at −1.45 eV. Within 1.5 eV of the Fermi level it is lowest (0.19) at −0.60 eV.", "The remaining notes are on the crystal's structure and ground state.", "DFT often gives a metal weak moments that the real one lacks, so this one's may not be real."]}, "run_times": {"this_property": ["Our DFT code, r²SCAN single point with density of states (18 atoms, 120 k-points, 675-point k-mesh for the density of states, spin-polarised): 2.3 min on 16 vCPUs (AMD EPYC)."]}}